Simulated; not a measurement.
{"film": "Rh", "face": "Rh(111)", "precursor": "Rh(cod)Cp", "co_reactants": ["O2", "NH3"], "abbreviations": {"cod": "1,5-cyclooctadiene, C8H12", "CpH": "cyclopentadiene, C5H6", "Cp": "cyclopentadienyl, C5H5"}, "about": "A calculated cycle of thermal atomic layer deposition (ALD), in growth on one face of the film itself, so it says nothing of nucleation on another material. Its values are calculated, and use a measurement only where they say so. The precursor and the process may never have been tried, and volatility wasn't calculated. * marks an adsorbed species, (g) a gas and (s) a solid. Formulas show which atoms are joined, and no multiple bonds.", "caveat": "In rev-vdW-DF2's tests of this slab with Cl, CO and an adatom, a finer k-mesh than the energies' moved an energy of adsorption by up to 0.01 eV (0.6%), a wider cell (where the site was the same) by 0.04 eV (2.1%), and more held layers by 0.06 eV (3.0%), where the percentages are of those energies' mean size. The clean slab has no moment in rev-vdW-DF2, but r²SCAN+rVV10 has a magnetic state that is 3 meV an atom lower, which isn't used.", "series": ["Thermal ALD on Rh(111) with O2 and then NH3, in which the metal's precursor changes", "Thermal ALD on Rh(111) from Rh(cod)Cp, in which the co-reactant changes", "Thermal ALD from Rh(cod)Cp and O2 and then NH3, in which the film or its face changes"], "conditions": "Rh(cod)Cp at 10 Pa for 2 s, then O2 at 100 Pa for 10 s, then NH3 at 100 Pa for 10 s, each followed by 5 s in vacuum.", "method": {"slab": "The slab was cut from the crystal at rev-vdW-DF2's lattice (a = 3.811 Å), and is 6.6 Å thick, with its lowest 50% of atoms held.", "dft": "Plane-wave PAW DFT in our DFT code. Each adsorbed fragment and each step was calculated alone on a slab about 11 to 14 Å wide. Learned potentials proposed poses and paths, and rev-vdW-DF2 gave the structures and the adsorbates' harmonic vibrations. r²SCAN+rVV10, optB88-vdW and RPBE are single points on those. optB88-vdW is close kin to rev-vdW-DF2, so their agreement shows little. RPBE has no dispersion, and can leave a molecule unbound on those structures, which acts as a false barrier to its landing, so its kinetics means little for bulky precursors. r²SCAN+rVV10 would make this slab a magnet, so for states with a moment it ran without spin, and rev-vdW-DF2's change with spin was added. ", "network": "The steps were listed by rule: the loss of each ligand, the scissions of small fragments, chosen transfers of H and of ligands, and the ways to volatile products. A step outside that list may be faster. A metal complex or silane that any of our cycles doses is taken only in the pose in which it lands, even where a step makes it on the face. Some have a form that is lower by 0.2 to about 2 eV, so such a step can be far too slow. A larger ligand breaks down only by the one or two routes that a rough search with the learned potential PET-MAD found easiest, and takes H in one order. That choice matters: for one Ru precursor, adding other cycles' carbon fragments cut the growth 7 to 600 times, and the precursor's own deposition thousands of times.", "rates": "Harmonic transition-state theory, on the adsorbates' own modes less a saddle's lowest, with those under 50 cm⁻¹ raised to that, and ideal gases with their full entropy. There's no tunnelling, and equivalent paths count once. Diffusion and a molecule's landing in its adsorbed state are assumed to have no barrier. An atom joins or leaves a solid, with no barrier, as a bare adatom. On a flat face a lone one usually lies well above the solid, so the last ligand may leave more easily at a real step or island. A metal atom can also do so with one of the face's O, as at a kink, and in a further run with one halogen. Either can give etching, which may or may not be real. Where DFT's layers of a compound film's own elements, or of Al or Zn, gather into islands, atoms also pass straight between those and the solids, which can speed etching as well as growth, though a step's values are a lone adatom's. Other atoms first have to leave theirs.", "simulation": "Our own mean-field rate equations, with 15 sites a nm² and nothing fitted to measurements, ran from the clean face for up to 100 cycles. Residues can go on building up for thousands, so even a growth that isn't marked as still changing may later fall, or stop. By-products never return, one with a metal, Si or B but no C or H leaves no faster than its vapour pressure in that functional allows (where it isn't also a reactant, and the calculated solids and 100 Pa of O2 can make it up; RPBE's is often many powers of ten above the others', and can give false etching), and the face keeps its structure. In a cycle, residues stay on top and block the face, and a solid that their chemical potentials favour is only noted. The precursor was also run by itself, on the steps that all its cycles on this face share, and once more with its metal's carbides, nitrides, oxides and phosphides free to grow and one atomic layer of the film within reach. Any carbon of its own can also become graphite, with no barrier, in a third such run, and in no other. In those three its own O, and its N except on a nitride, are crowded as its other fragments are. No other solid has a surface of its own, so the model can miss the growth of an oxide that ends a real window. The cycles ended sooner only where they repeated exactly, or were very slow to integrate. Any others are marked as still changing if their deposit varied by over 5% plus 0.005 atoms a nm² in the last 30, unless they swing. A swing's mean can depend on the time steps. Bare foreign adatoms that are under 1e-20 a site name no solid, unless the face also holds islands of them, or bare carbon chains.", "crowding": "A fragment's binding weakens as in DFT's layers of it, or of one with the same two or more atoms other than H, and steeply beyond the densest, which a small cell can make too sharp for a large ligand. Any other, and NH3, is raised by the layer's spreading pressure times its van der Waals footprint, and if it's volatile by at most its binding. Any attraction in DFT's layers is left out, unless single atoms gather into islands. A gas with a calculated vapour pressure counts as volatile above 1e-4 Pa, a sharp switch that can itself start or stop the growth. Only this cycle's own layers lend their curves, so another cycle on this face may crowd the same fragment differently. A molecule that may lie on top of the layer takes almost no room, so one that evaporates slowly can pile up past a layer. A metal complex's saddle is raised as its reactants are, and any other by the mean of its two sides. There are no hydrogen bonds between unlike species, so NH3 and H2O are hindered too much. In 5678 of our rev-vdW-DF2 calculations of a fragment or a saddle in a layer of another, made after this rule was chosen, the mean rise was 0.52 eV, and 0.80 eV by this rule, whose mean error was 0.50 eV (77% of the rises' mean size). 40% of those layers were of O, CO, Cl or F, and 75% on pure metals. A full layer can jam, since a step's products need their whole size in it, which can give a false lack of growth. Growth can be very sensitive to those sizes: making one residue 7% smaller cut one cycle's a hundredfold, and giving fragments that differ only in H their own sizes, in place of one, moved some onsets by over 200 K, in several functionals alike. The model also assumes that H crowds only H, that bare metal atoms crowd only each other, that a co-reactant's own O, N, halogen, Si, B, Al or Zn species crowd only each other (but for O beside a halide or oxide precursor), and that all the rest crowd each other. In DFT's layers those groups do crowd each other. The assumption stands in for a real layer's defects and for reactions on top of it, so the groups' amounts can add up to more than a real face holds. One further run has a single group. Where a layer was calculated in two cells, and its lone fragment binds more strongly in the wider one than in the narrower, that gain counts as part of the crowding here, also for the fragments that take its curve, and so isn't in the printed steps."}, "checks_against_measurements": ["This model missed our pass mark against published processes (70% of each outcome right, and temperatures within 50 K, better than guessing their median and 75% in order). So did an earlier version, whose cases guided its changes. It ran at its own doses, on flat faces, and is fitted to no case, but wasn't built blind to any. Growth counted, self-limited or not, at any temperature that the paper tried, unless one foreign solid stayed favoured. The figures are rev-vdW-DF2's. Its new cases are too few for a pass. Of 6 processes that grew the metal, it grew it in 3, but all of those are just old cases with one more dose. In 6 that grew an oxide or a nitride, it grew no metal, but nothing else either. For 7 precursors, its temperatures of decomposition were a mean 219 K from the published ones (42% of the absolute temperature; +162 K with its sign), or 120 K (23%; +40 K) if their carbon can become graphite, against 85 K for guessing their median. Many of the published ones are only upper bounds, and one is disputed. On the old cases, which are no test of the changes, it grew the metal in 19 of the 24 that did (RPBE in 4, and rev-vdW-DF2 in 2 if every adsorbate crowds every other), and wrongly in 3 of the 11 that didn't. It was off by 78 K (16%; +58 K) in 18 lowest reported temperatures of growth, against 47 K for guessing, and by 267 K (50%; +255 K) in 8 of decomposition, or 126 K (24%; +37 K) with graphite, against 86 K. Temperatures outside 50 to 650 °C count as those ends, and without graphite 9 of the 15 precursors didn't decompose below 650 °C. Most of the processes that grew the metal burn the ligands of Ru, Rh or Ir, and none confirms the model's growth from a chloride, or of a silicide or an aluminide.", "Against the tabulated enthalpies of 26 whole reactions of 12 precursors (halides, carbonyls and RuO₄), for each molecule of precursor, the mean absolute error was 1.57 eV (47% of the mean size) in rev-vdW-DF2, 1.59 (47%) in r²SCAN+rVV10, 1.94 (57%) in optB88-vdW and 1.76 (52%) in RPBE. Every one was too far uphill in every method, so the methods' spread doesn't show this error. VASP repeated three of them in all but RPBE, and was a further 0.05 to 0.36 eV uphill (2% to 13% of the error). In rev-vdW-DF2, 93 differences between them of over 0.3 eV (5.1 on average) were 15% off, and 95% had the right sign. So rev-vdW-DF2 missed our pass mark (0.5 eV and 15%). For 3 that burn two precursors' ligands, the mean absolute error was 5.53 eV (8.9% of the mean size) in rev-vdW-DF2, 4.46 (7.1%) in r²SCAN+rVV10, 5.67 (9.1%) in optB88-vdW and 4.88 (7.8%) in RPBE. So rev-vdW-DF2 missed our pass mark (the same).", "Against 15 barriers of small molecules on Ru, Rh, Ir and NiAl, derived from measurements (three are those of functionals that match molecular beams, one of them RPBE), the mean absolute error was 0.41 eV (46% of the mean size) in rev-vdW-DF2, 0.50 (55%) in r²SCAN+rVV10, 0.35 (39%) in optB88-vdW and 0.16 (18%) in RPBE. On average rev-vdW-DF2 put the 7 from the gas 0.56 eV (77%) too low, the 5 splittings on the surface 0.29 eV (31%) too low and the 3 recombinations 0.28 eV (22%) too high. In rev-vdW-DF2, 29 differences between them of over 0.2 eV (0.87 on average) were 58% off, and 86% had the right sign. So rev-vdW-DF2 missed our pass mark (0.2 eV and 25%, with differences under 50% off and 85% right in sign). RPBE met it. Trends between faces are barely tested. No measured case had a halogen, a precursor or a large ligand, or was on Mo or a silicide.", "Against 9 binding energies of H, O and small molecules on Ru, Rh and Ir, derived from measurements, the mean absolute error was 0.33 eV (29% of the mean size) in rev-vdW-DF2, 0.49 (43%) in r²SCAN+rVV10, 0.33 (29%) in optB88-vdW and 0.29 (25%) in RPBE. In rev-vdW-DF2, all of them were too strong. RPBE's error is mostly that of NH₃ and two alkanes, which it binds too weakly or not at all. In rev-vdW-DF2, 7 differences between them of over 0.2 eV (0.61 on average) were 25% off, and 100% had the right sign. So rev-vdW-DF2 missed our pass mark (0.2 eV and 25%, with differences under 50% off and 85% right in sign). Trends between faces are barely tested. No measured case had a halogen, a precursor or a large ligand, or was on Mo or a compound."], "this_network": {"fragments": 116, "steps": {"with a saddle": 204, "with an estimated top": 8, "left out for want of a value": 1}, "layers": 19, "left_out": ["CH2* + O* → CH* + OH*"]}, "how_steps_are_given": "Each functional's list is the reaction energy and the barrier (electronic, in eV), and log10 of the rate constant per second at 200, 300 and 400 °C. All are for the bare face, and count from reactants that lie apart, so crowding changes them. A rate is the constant times each reactant's coverage, and a landing's is for one site at its dose's pressure. The bonds and the prefactor are rev-vdW-DF2's, and the prefactor goes with the electronic barrier at 300 °C. The lists of fastest steps rank only scissions, chosen transfers and desorption, and not additions or most other reverse steps, which may be faster.", "cycle": {"simulation": "rev-vdW-DF2's at 300 °C", "outcome": "self-limited growth", "its last cycle's balance for each Rh atom, to two figures, without traces but with side reactions, which an endless supply of gas can make huge": "Rh(cod)Cp(g) + 15 O2(g) → Rh(s) + 12 CO2(g) + 0.51 CO(g) + 3.4 H2(g) + 5.1 H2O(g)", "route": "One closed route along that cycle's net flows, for one unit of Rh. Others run beside it, so its net reaction needn't be the balance. On balance this route takes up no NH3.", "net": {"reaction": "Rh(cod)Cp(g) + 69/4 O2(g) → Rh(s) + 13 CO2(g) + 17/2 H2O(g)", "electronic energy, and free energy at 200, 300 and 400 °C with each gas at 1 bar, in eV": {"rev-vdW-DF2": [-71.82, -73.5, -73.93, -74.38], "r²SCAN+rVV10": [-71.09, -72.77, -73.21, -73.66], "optB88-vdW": [-71.87, -73.55, -73.99, -74.43], "RPBE": [-71.04, -72.72, -73.15, -73.6]}, "agreement": "The functionals agree on the sign at 300 °C, where they differ by up to 0.84 eV, or 1% of its mean size.", "by_other_methods": {"about": "Enthalpy at 298 K, partly from measurement. The gases and the solid's free atoms are in each method, in Gaussians, with rev-vdW-DF2's vibrations. The atoms condense by their elements' measured enthalpies of sublimation (CRC Handbook, 2000), and a compound forms from its elements in rev-vdW-DF2. It has no spin–orbit coupling, whose lowering of a heavy atom would put deposition further downhill. No rate or simulation uses it. Against the tabulated enthalpies of 12 reductions of gaseous halides and oxides by H₂, the mean absolute error was 0.46 eV (20% of the mean size) in ωB97M-V, 0.55 (23%) in ωB97M(2) and 0.35 (15%) in CCSD(T). So ωB97M-V missed our pass mark (0.5 eV and 15%). On the 26 reactions by which the slabs' methods were checked, the mean absolute error was 0.72 eV (21% of the mean size) in ωB97M-V, 0.85 (25%) in ωB97M(2) and 0.32 (9.4%) in CCSD(T). On the 3 that burn ligands, the mean absolute error was 1.68 eV (2.7% of the mean size) in ωB97M-V, 1.68 (2.7%) in ωB97M(2) and 0.32 (2.1%) in CCSD(T) (on the 1 that gave a value). No scored case had Rh or Ir.", "enthalpy_at_25_°C_eV": {"CCSD(T)": -76.06, "ωB97M-V": -75.16, "ωB97M(2)": -74.83}}}, "doses": [{"dose": "Rh(cod)Cp", "sum": "Rh(cod)Cp(g) + 15/2 O* → Rh(s) + 3 CCHCHC* + CO2(g) + 11/2 H2O(g)", "steps": [{"step": "Rh(cod)Cp(g) → Rh(cod)(Cp)*", "rev-vdW-DF2": [-1.54, 0.0, 3.7, 3.6, 3.6], "r²SCAN+rVV10": [-1.93, 0.0, 3.7, 3.6, 3.6], "optB88-vdW": [-1.51, 0.0, 3.7, 3.6, 3.6], "RPBE": [0.18, 0.18, -3.3, -2.9, -2.5]}, {"step": "Rh(cod)(Cp)* → Rh(cyclo[CCHCHCHCH])(cod)* + H*", "rev-vdW-DF2": [-1.94, 0.51, 8.7, 9.4, 10.0], "r²SCAN+rVV10": [-2.09, 0.53, 8.5, 9.3, 9.8], "optB88-vdW": [-1.91, 0.46, 9.2, 9.8, 10.3], "RPBE": [-1.05, 0.65, 7.2, 8.2, 8.9], "bonds_at_the_saddle": "C–H 1.43 Å", "log10_prefactor": 13.9}, {"step": "Rh(cyclo[CCHCHCHCH])(cod)* → Rh(cod)* + cyclo[CCHCHCHCH]*", "rev-vdW-DF2": [0.57, 0.72, 5.7, 7.0, 7.9], "r²SCAN+rVV10": [0.56, 0.74, 5.5, 6.8, 7.8], "optB88-vdW": [0.55, 0.67, 6.2, 7.4, 8.3], "RPBE": [0.36, 0.54, 7.6, 8.6, 9.2], "bonds_at_the_saddle": "Rh–C 3.29 Å", "log10_prefactor": 13.3}, {"step": "Rh(cod)* → Rh(cyclo[CH2CH2CHCHCH2CHCHCH])* + H*", "rev-vdW-DF2": [0.12, 0.98, 3.3, 4.9, 6.0], "r²SCAN+rVV10": [0.09, 0.9, 4.1, 5.5, 6.6], "optB88-vdW": [0.18, 1.06, 2.4, 4.2, 5.4], "RPBE": [0.2, 1.36, -0.8, 1.5, 3.2], "bonds_at_the_saddle": "C–H 1.18 Å", "log10_prefactor": 13.5}, {"step": "Rh(cyclo[CH2CH2CHCHCH2CHCHCH])* → Rh* + cyclo[CH2CH2CHCHCH2CHCHCH]*", "note": "Its top is the highest of several saddles.", "rev-vdW-DF2": [0.19, 1.14, 1.4, 3.3, 4.5], "r²SCAN+rVV10": [-0.02, 1.01, 2.8, 4.4, 5.5], "optB88-vdW": [0.3, 1.21, 0.6, 2.6, 4.0], "RPBE": [1.02, 1.96, -7.3, -4.0, -1.6], "bonds_at_the_saddle": "Rh–C 2.02 Å", "log10_prefactor": 13.3}, {"step": "cyclo[CH2CH2CHCHCH2CHCHCH]* → cyclo[CH2CHCHCHCH2CHCHCH]* + H*", "rev-vdW-DF2": [-0.43, 0.4, 9.9, 10.5, 10.9], "r²SCAN+rVV10": [-0.5, 0.38, 10.1, 10.6, 11.0], "optB88-vdW": [-0.34, 0.5, 8.9, 9.6, 10.2], "RPBE": [-0.25, 0.55, 8.4, 9.2, 9.8], "bonds_at_the_saddle": "C–H 1.48 Å", "log10_prefactor": 14.0}, {"step": "cyclo[CH2CHCHCHCH2CHCHCH]* → cyclo[CCHCH2CHCHCHCH2CH]* + H*", "rev-vdW-DF2": [0.06, 0.55, 8.6, 9.4, 10.0], "r²SCAN+rVV10": [0.03, 0.55, 8.5, 9.3, 9.9], "optB88-vdW": [0.13, 0.62, 7.8, 8.7, 9.4], "RPBE": [0.11, 0.61, 7.9, 8.8, 9.5], "bonds_at_the_saddle": "C–H 1.62 Å", "log10_prefactor": 14.2}, {"step": "cyclo[CCHCH2CHCHCHCH2CH]* → cyclo[CCCH2CHCHCHCH2CH]* + H*", "rev-vdW-DF2": [-0.12, 0.45, 9.4, 10.1, 10.5], "r²SCAN+rVV10": [-0.14, 0.46, 9.3, 10.0, 10.4], "optB88-vdW": [-0.06, 0.51, 8.8, 9.5, 10.1], "RPBE": [-0.08, 0.5, 8.9, 9.6, 10.1], "bonds_at_the_saddle": "C–H 1.57 Å", "log10_prefactor": 14.0}, {"step": "cyclo[CCCH2CHCHCHCH2CH]* → cyclo[CCCH2CHCHCCH2CH]* + H*", "rev-vdW-DF2": [-0.08, 0.58, 8.2, 9.0, 9.6], "r²SCAN+rVV10": [-0.11, 0.59, 8.0, 8.9, 9.5], "optB88-vdW": [0.08, 0.73, 6.6, 7.7, 8.5], "RPBE": [0.13, 0.79, 6.0, 7.2, 8.1], "bonds_at_the_saddle": "C–H 1.52 Å", "log10_prefactor": 14.1}, {"step": "cyclo[CCCH2CHCHCCH2CH]* → cyclo[CCCH2CHCHCCHCH]* + H*", "rev-vdW-DF2": [-0.29, 0.53, 9.0, 9.7, 10.3], "r²SCAN+rVV10": [-0.36, 0.49, 9.4, 10.1, 10.6], "optB88-vdW": [-0.18, 0.66, 7.6, 8.6, 9.3], "RPBE": [-0.19, 0.64, 7.9, 8.8, 9.5], "bonds_at_the_saddle": "C–H 1.49 Å", "log10_prefactor": 14.4}, {"step": "cyclo[CCCH2CHCHCCHCH]* → cyclo[CCCHCHCCHCHCH]* + H*", "rev-vdW-DF2": [-0.32, 0.69, 7.0, 8.1, 8.8], "r²SCAN+rVV10": [-0.42, 0.64, 7.4, 8.4, 9.2], "optB88-vdW": [-0.28, 0.76, 6.1, 7.4, 8.3], "RPBE": [-0.28, 0.75, 6.2, 7.5, 8.3], "bonds_at_the_saddle": "C–H 1.48 Å", "log10_prefactor": 14.1}, {"step": "cyclo[CCCHCHCCHCHCH]* → CCHCHCHCCHCHC*", "rev-vdW-DF2": [-0.56, 0.98, 3.1, 4.8, 6.1], "r²SCAN+rVV10": [-0.74, 0.96, 3.2, 4.9, 6.2], "optB88-vdW": [-0.52, 1.02, 2.5, 4.4, 5.7], "RPBE": [-0.53, 1.0, 2.8, 4.6, 5.9], "bonds_at_the_saddle": "C–C 1.95 Å", "log10_prefactor": 13.4}, {"step": "CCHCHCHCCHCHC* → CHCHCHC* + CCHCHC*", "rev-vdW-DF2": [0.26, 1.37, -0.4, 2.1, 3.9], "r²SCAN+rVV10": [0.2, 1.45, -1.3, 1.3, 3.2], "optB88-vdW": [0.35, 1.34, -0.1, 2.3, 4.1], "RPBE": [0.24, 1.23, 1.1, 3.3, 4.9], "bonds_at_the_saddle": "C–C 1.98 Å", "log10_prefactor": 14.1}, {"step": "Rh* → Rh(s)", "reaction_energy_eV": {"rev-vdW-DF2": -1.55, "r²SCAN+rVV10": -1.62, "optB88-vdW": -1.47, "RPBE": -1.36}}, {"step": "CHCHCHC* → CCHCHC* + H*", "times": "2", "rev-vdW-DF2": [-0.25, 0.33, 10.8, 11.2, 11.5], "r²SCAN+rVV10": [-0.31, 0.3, 11.0, 11.4, 11.7], "optB88-vdW": [-0.21, 0.38, 10.2, 10.7, 11.1], "RPBE": [-0.23, 0.36, 10.4, 10.9, 11.3], "bonds_at_the_saddle": "C–H 1.57 Å", "log10_prefactor": 14.1}, {"step": "cyclo[CCHCHCHCH]* + H* → (Cp)*", "rev-vdW-DF2": [-0.69, 0.45, 8.5, 9.4, 10.0], "r²SCAN+rVV10": [-0.66, 0.5, 8.0, 8.9, 9.6], "optB88-vdW": [-0.74, 0.44, 8.5, 9.4, 10.0], "RPBE": [-0.74, 0.44, 8.5, 9.4, 10.0], "bonds_at_the_saddle": "C–H 1.71 Å", "log10_prefactor": 13.3}, {"step": "(Cp)* + O* → cyclo[CH(O)CHCHCHCH]*", "rev-vdW-DF2": [0.99, 1.55, -3.7, -0.8, 1.2], "r²SCAN+rVV10": [1.1, 1.67, -5.0, -1.9, 0.3], "optB88-vdW": [0.97, 1.53, -3.5, -0.6, 1.4], "RPBE": [0.95, 1.61, -4.4, -1.4, 0.7], "bonds_at_the_saddle": "O–C 1.89 Å", "log10_prefactor": 12.8}, {"step": "cyclo[CH(O)CHCHCHCH]* → CHCHCHCHCHO*", "rev-vdW-DF2": [-0.4, 0.67, 6.6, 7.7, 8.6], "r²SCAN+rVV10": [-0.53, 0.69, 6.4, 7.6, 8.5], "optB88-vdW": [-0.37, 0.67, 6.5, 7.7, 8.6], "RPBE": [-0.3, 0.68, 6.4, 7.6, 8.5], "bonds_at_the_saddle": "C–C 2.02 Å", "log10_prefactor": 13.7}, {"step": "CHCHCHCHCHO* → CHCHCHCHCO* + H*", "rev-vdW-DF2": [-0.44, 0.36, 10.7, 11.1, 11.4], "r²SCAN+rVV10": [0.35, 10.8, 11.2, 11.5], "optB88-vdW": [-0.35, 0.44, 9.8, 10.4, 10.8], "RPBE": [-0.46, 0.35, 10.8, 11.2, 11.5], "bonds_at_the_saddle": "C–H 1.49 Å", "log10_prefactor": 14.3}, {"step": "CHCHCHCHCO* → CCHCHCHCO* + H*", "rev-vdW-DF2": [0.01, 0.6, 8.4, 9.3, 9.9], "r²SCAN+rVV10": [-0.09, 0.59, 8.4, 9.3, 10.0], "optB88-vdW": [0.09, 0.68, 7.5, 8.6, 9.3], "RPBE": [0.07, 0.63, 8.0, 9.0, 9.7], "bonds_at_the_saddle": "C–H 1.56 Å", "log10_prefactor": 14.5}, {"step": "CCHCHCHCO* → CHCHCHC* + CO*", "rev-vdW-DF2": [-0.66, 0.7, 6.7, 8.0, 8.8], "r²SCAN+rVV10": [-0.68, 0.77, 6.0, 7.3, 8.3], "optB88-vdW": [-0.6, 0.71, 6.6, 7.9, 8.8], "RPBE": [-0.77, 0.53, 8.6, 9.5, 10.1], "bonds_at_the_saddle": "C–C 1.82 Å", "log10_prefactor": 14.1}, {"step": "CO* + O* → CO2*", "rev-vdW-DF2": [0.95, 1.43, -2.1, 0.6, 2.5], "r²SCAN+rVV10": [1.12, 1.54, -3.2, -0.3, 1.7], "optB88-vdW": [0.86, 1.39, -1.6, 1.0, 2.9], "RPBE": [0.38, 1.36, -1.2, 1.3, 3.1], "bonds_at_the_saddle": "O–C 1.78 Å", "log10_prefactor": 13.2}, {"step": "CO2* → CO2(g)", "rev-vdW-DF2": [0.17, 0.17, 12.3, 12.4, 12.5], "r²SCAN+rVV10": [0.27, 0.27, 11.3, 11.6, 11.8], "optB88-vdW": [0.23, 0.23, 11.7, 11.9, 12.1], "RPBE": [-0.11, 0.0, 13.0, 13.1, 13.1], "log10_prefactor": 14.0}, {"step": "H* + O* → OH*", "times": "11", "rev-vdW-DF2": [0.29, 1.29, 0.6, 2.9, 4.5], "r²SCAN+rVV10": [0.29, 1.4, -0.6, 1.9, 3.7], "optB88-vdW": [0.25, 1.3, 0.4, 2.8, 4.4], "RPBE": [0.3, 1.27, 0.8, 3.1, 4.7], "bonds_at_the_saddle": "O–H 1.36 Å", "log10_prefactor": 14.2}, {"step": "2 OH* → H2O* + O*", "times": "11/2", "rev-vdW-DF2": [-0.26, 0.11, 12.1, 12.2, 12.2], "r²SCAN+rVV10": [-0.11, 0.26, 10.5, 10.9, 11.1], "optB88-vdW": [-0.26, 0.11, 12.1, 12.2, 12.2], "RPBE": [-0.53, 0.0, 13.0, 13.1, 13.1], "bonds_at_the_saddle": "O–H 1.32 Å, H–O 1.14 Å", "log10_prefactor": 13.2}, {"step": "H2O* → H2O(g)", "times": "11/2", "rev-vdW-DF2": [0.5, 0.5, 10.1, 10.8, 11.3], "r²SCAN+rVV10": [0.64, 0.64, 8.6, 9.6, 10.2], "optB88-vdW": [0.51, 0.51, 10.0, 10.7, 11.2], "RPBE": [0.08, 0.08, 13.0, 13.1, 13.1], "log10_prefactor": 15.2}]}, {"dose": "O2", "sum": "3 CCHCHC* + 69/4 O2(g) → 12 CO2(g) + 3 H2O(g) + 15/2 O*", "steps": [{"step": "O2(g) → O2*", "times": "69/4", "rev-vdW-DF2": [-1.7, 0.0, 5.2, 5.1, 5.1], "r²SCAN+rVV10": [-1.71, 0.0, 5.2, 5.1, 5.1], "optB88-vdW": [-1.73, 0.0, 5.2, 5.1, 5.1], "RPBE": [-0.92, 0.0, 5.2, 5.1, 5.1]}, {"step": "O2* → 2 O*", "times": "69/4", "rev-vdW-DF2": [-2.72, 0.09, 12.3, 12.4, 12.5], "r²SCAN+rVV10": [-2.93, 0.15, 11.6, 11.9, 12.0], "optB88-vdW": [-2.72, 0.08, 12.4, 12.5, 12.6], "RPBE": [-2.58, 0.11, 12.0, 12.2, 12.3], "bonds_at_the_saddle": "O–O 1.65 Å", "log10_prefactor": 13.2}, {"step": "CCHCHC* + O* → CCHCHCO*", "times": "3", "rev-vdW-DF2": [0.0, 1.73, -4.7, -1.5, 0.8], "r²SCAN+rVV10": [0.07, 1.94, -6.9, -3.3, -0.8], "optB88-vdW": [-0.02, 1.65, -3.8, -0.8, 1.4], "RPBE": [-0.1, 1.61, -3.4, -0.4, 1.7], "bonds_at_the_saddle": "C–O 1.89 Å", "log10_prefactor": 13.8}, {"step": "CCHCHCO* → CHCHC* + CO*", "times": "3", "rev-vdW-DF2": [-0.43, 0.87, 4.9, 6.5, 7.6], "r²SCAN+rVV10": [0.92, 4.3, 6.0, 7.2], "optB88-vdW": [-0.42, 0.87, 4.9, 6.5, 7.6], "RPBE": [-0.56, 0.68, 6.9, 8.1, 9.0], "bonds_at_the_saddle": "C–C 1.80 Å", "log10_prefactor": 14.1}, {"step": "CHCHC* → CCHC* + H*", "times": "3", "rev-vdW-DF2": [0.23, 0.75, 6.4, 7.6, 8.4], "r²SCAN+rVV10": [0.19, 0.75, 6.4, 7.6, 8.4], "optB88-vdW": [0.32, 0.84, 5.5, 6.8, 7.8], "RPBE": [0.29, 0.81, 5.8, 7.1, 8.0], "bonds_at_the_saddle": "C–H 1.63 Å", "log10_prefactor": 14.2}, {"step": "CCHC* → CHC* + C*", "times": "3", "rev-vdW-DF2": [-0.02, 1.13, 2.1, 4.2, 5.6], "r²SCAN+rVV10": [-0.18, 1.13, 2.2, 4.2, 5.6], "optB88-vdW": [0.04, 1.13, 2.2, 4.2, 5.6], "RPBE": [0.07, 1.18, 1.6, 3.7, 5.2], "bonds_at_the_saddle": "C–C 2.15 Å", "log10_prefactor": 14.1}, {"step": "CHC* → CH* + C*", "times": "3", "rev-vdW-DF2": [-0.45, 0.87, 3.6, 5.2, 6.3], "r²SCAN+rVV10": [-0.57, 0.85, 3.9, 5.4, 6.5], "optB88-vdW": [-0.45, 0.86, 3.7, 5.2, 6.3], "RPBE": [-0.42, 0.87, 3.6, 5.1, 6.3], "bonds_at_the_saddle": "C–C 2.29 Å", "log10_prefactor": 12.8}, {"step": "CH* + O* → HCO*", "times": "3", "rev-vdW-DF2": [0.4, 1.68, -4.6, -1.5, 0.7], "r²SCAN+rVV10": [0.52, 1.84, -6.3, -2.9, -0.4], "optB88-vdW": [0.36, 1.69, -4.6, -1.5, 0.7], "RPBE": [0.28, 1.66, -4.4, -1.3, 0.9], "bonds_at_the_saddle": "C–O 1.81 Å", "log10_prefactor": 13.3}, {"step": "HCO* → CO* + H*", "times": "3", "rev-vdW-DF2": [-1.08, 0.34, 10.3, 10.8, 11.2], "r²SCAN+rVV10": [-1.15, 0.31, 10.7, 11.2, 11.5], "optB88-vdW": [-1.01, 0.39, 9.8, 10.4, 10.9], "RPBE": [-1.15, 0.35, 10.2, 10.8, 11.2], "bonds_at_the_saddle": "C–H 1.19 Å", "log10_prefactor": 13.9}, {"step": "C* + O* → CO*", "times": "6", "rev-vdW-DF2": [-0.96, 1.84, -6.1, -2.7, -0.3], "r²SCAN+rVV10": [-0.79, 2.03, -8.2, -4.4, -1.8], "optB88-vdW": [-1.0, 1.84, -6.1, -2.7, -0.3], "RPBE": [-1.24, 1.8, -5.7, -2.4, 0.0], "bonds_at_the_saddle": "C–O 1.86 Å", "log10_prefactor": 13.5}, {"step": "CO* + O* → CO2*", "times": "12", "values": "as above"}, {"step": "CO2* → CO2(g)", "times": "12", "values": "as above"}, {"step": "H* + O* → OH*", "times": "6", "values": "as above"}, {"step": "2 OH* → H2O* + O*", "times": "3", "values": "as above"}, {"step": "H2O* → H2O(g)", "times": "3", "values": "as above"}]}]}, "competing_reactions": {"fastest_steps_of_each_reactant_and_ligand": {"Rh(cod)(Cp)*": [{"step": "Rh(cod)(Cp)* → Rh(cyclo[CCHCHCHCH])(cod)* + H*", "values": "as above"}, {"step": "Rh(cod)(Cp)* → Rh(cod)* + (Cp)*", "note": "Its top isn't a converged saddle, but is held where a learned potential's was.", "rev-vdW-DF2": [-2.05, 7.8, 8.6, 9.2], "r²SCAN+rVV10": [-2.19, 0.5, 7.6, 8.4, 9.0], "optB88-vdW": [-2.1, 0.4, 8.7, 9.3, 9.8], "RPBE": [-1.43, 0.6, 6.5, 7.5, 8.2], "log10_prefactor": 12.8}, {"step": "Rh(cod)(Cp)* → Rh(cyclo[CH2CH2CHCHCH2CHCHCH])(Cp)* + H*", "rev-vdW-DF2": [-1.56, 0.83, 5.7, 7.0, 8.0], "r²SCAN+rVV10": [-1.82, 0.88, 5.2, 6.6, 7.6], "optB88-vdW": [-1.47, 0.77, 6.3, 7.5, 8.4], "RPBE": [-0.27, 0.9, 5.0, 6.4, 7.5], "bonds_at_the_saddle": "C–H 1.56 Å", "log10_prefactor": 14.3}, {"step": "Rh(cod)(Cp)* → Rh(cod)Cp(g)", "rev-vdW-DF2": [1.54, 1.54, 1.6, 4.4, 6.3], "r²SCAN+rVV10": [1.93, 1.93, -2.5, 1.0, 3.5], "optB88-vdW": [1.51, 1.51, 2.0, 4.8, 6.6], "RPBE": [-0.18, 0.0, 13.0, 13.1, 13.1], "log10_prefactor": 18.0}], "O2*": [{"step": "O2* → 2 O*", "values": "as above"}, {"step": "O2* → O2(g)", "rev-vdW-DF2": [1.7, 1.7, -1.0, 2.1, 4.2], "r²SCAN+rVV10": [1.71, 1.71, -1.1, 2.0, 4.1], "optB88-vdW": [1.73, 1.73, -1.3, 1.8, 3.9], "RPBE": [0.92, 0.92, 7.3, 8.9, 10.0], "log10_prefactor": 17.0}], "NH3*": [{"step": "NH3* → NH3(g)", "rev-vdW-DF2": [1.14, 1.14, 4.3, 6.2, 7.5], "r²SCAN+rVV10": [1.26, 1.26, 3.0, 5.1, 6.5], "optB88-vdW": [1.13, 1.13, 4.4, 6.2, 7.5], "RPBE": [0.59, 0.59, 10.1, 11.0, 11.6], "log10_prefactor": 16.2}, {"step": "NH3* + O* → NH2* + OH*", "rev-vdW-DF2": [0.42, 1.04, 2.2, 4.0, 5.2], "r²SCAN+rVV10": [0.34, 1.04, 2.1, 3.9, 5.2], "optB88-vdW": [0.44, 1.03, 2.2, 4.0, 5.3], "RPBE": [0.59, 1.06, 1.9, 3.7, 5.0], "bonds_at_the_saddle": "N–H 2.11 Å, H–O 0.99 Å", "log10_prefactor": 13.1}, {"step": "NH3* + NH* → 2 NH2*", "rev-vdW-DF2": [0.42, 1.15, 1.4, 3.3, 4.6], "r²SCAN+rVV10": [0.39, 1.19, 1.0, 2.9, 4.3], "optB88-vdW": [0.41, 1.15, 1.4, 3.3, 4.6], "RPBE": [0.48, 1.18, 1.1, 3.1, 4.4], "bonds_at_the_saddle": "N–H 1.21 Å, H–N 1.38 Å", "log10_prefactor": 13.4}, {"step": "NH3* → NH2* + H*", "rev-vdW-DF2": [0.13, 1.37, -0.7, 1.6, 3.2], "r²SCAN+rVV10": [0.05, 1.38, -0.8, 1.5, 3.1], "optB88-vdW": [0.19, 1.42, -1.3, 1.1, 2.7], "RPBE": [0.29, 1.52, -2.3, 0.2, 2.0], "bonds_at_the_saddle": "N–H 1.43 Å", "log10_prefactor": 13.6}], "cod*": [{"step": "cod* → cyclo[CH2CH2CHCHCH2CHCHCH]* + H*", "rev-vdW-DF2": [-0.63, 0.23, 11.5, 11.7, 11.9], "r²SCAN+rVV10": [-0.7, 0.22, 11.5, 11.7, 11.9], "optB88-vdW": [-0.54, 0.31, 10.6, 11.0, 11.3], "RPBE": [-0.46, 0.35, 10.1, 10.6, 11.0], "bonds_at_the_saddle": "C–H 1.33 Å", "log10_prefactor": 13.7}, {"step": "cod* + O* → cyclo[CH2CH2CHCHCH2CHCHCH]* + OH*", "rev-vdW-DF2": [-0.34, 1.02, 3.6, 5.3, 6.5], "r²SCAN+rVV10": [-0.41, 1.09, 2.9, 4.7, 6.0], "optB88-vdW": [-0.29, 1.12, 2.6, 4.4, 5.8], "RPBE": [-0.16, 1.18, 1.9, 3.9, 5.3], "bonds_at_the_saddle": "C–H 1.42 Å, H–O 1.44 Å", "log10_prefactor": 14.3}, {"step": "cod* → cod(g)", "rev-vdW-DF2": [2.06, 2.06, -3.5, 0.4, 3.1], "r²SCAN+rVV10": [2.57, 2.57, -9.0, -4.1, -0.8], "optB88-vdW": [1.95, 1.95, -2.3, 1.3, 3.9], "RPBE": [-0.06, 0.0, 13.0, 13.1, 13.1], "log10_prefactor": 18.5}], "(Cp)*": [{"step": "(Cp)* → cyclo[CCHCHCHCH]* + H*", "rev-vdW-DF2": [0.69, 1.13, 2.8, 4.7, 6.0], "r²SCAN+rVV10": [0.66, 1.16, 2.6, 4.5, 5.9], "optB88-vdW": [0.74, 1.19, 2.3, 4.2, 5.6], "RPBE": [0.74, 1.19, 2.3, 4.2, 5.6], "bonds_at_the_saddle": "C–H 1.71 Å", "log10_prefactor": 14.7}, {"step": "(Cp)* → CHCHCHCHCH*", "rev-vdW-DF2": [0.36, 1.14, 1.6, 3.6, 5.0], "r²SCAN+rVV10": [0.31, 1.17, 1.3, 3.3, 4.8], "optB88-vdW": [0.44, 1.2, 0.9, 3.0, 4.5], "RPBE": [1.23, 0.6, 2.8, 4.3], "bonds_at_the_saddle": "C–C 1.99 Å", "log10_prefactor": 13.6}, {"step": "(Cp)* + O* → cyclo[CCHCHCHCH]* + OH*", "rev-vdW-DF2": [0.98, 1.73, -3.6, -0.7, 1.5], "r²SCAN+rVV10": [0.95, 1.82, -4.6, -1.4, 0.8], "optB88-vdW": [1.0, 1.76, -4.0, -0.9, 1.2], "RPBE": [1.04, 1.77, -4.0, -1.0, 1.2], "bonds_at_the_saddle": "C–H 1.57 Å, H–O 1.13 Å", "log10_prefactor": 14.6}]}, "the_precursor_alone": {"about": "One dose and purge of the precursor on the clean face at 400 °C, in rev-vdW-DF2's simulation.", "gases_given_off_less_taken_up_per_nm2": {"H2(g)": 7.0, "Rh(cod)Cp(g)": -1.3}, "left_on_each_nm2": {"CCHCHC*": 4.2, "C*": 0.19}, "one_of_its_routes": "Rh(cod)Cp(g) → Rh(s) + 13/4 CCHCHC* + 21/4 H2(g)", "steps": [{"step": "Rh(cod)Cp(g) → Rh(cod)(Cp)*", "values": "as above"}, {"step": "Rh(cod)(Cp)* → Rh(cyclo[CCHCHCHCH])(cod)* + H*", "values": "as above"}, {"step": "Rh(cyclo[CCHCHCHCH])(cod)* → Rh(cod)* + cyclo[CCHCHCHCH]*", "values": "as above"}, {"step": "Rh(cod)* → Rh(cyclo[CH2CH2CHCHCH2CHCHCH])* + H*", "values": "as above"}, {"step": "Rh(cyclo[CH2CH2CHCHCH2CHCHCH])* → Rh* + cyclo[CH2CH2CHCHCH2CHCHCH]*", "values": "as above"}, {"step": "cyclo[CH2CH2CHCHCH2CHCHCH]* → cyclo[CH2CHCHCHCH2CHCHCH]* + H*", "values": "as above"}, {"step": "cyclo[CH2CHCHCHCH2CHCHCH]* → cyclo[CCHCH2CHCHCHCH2CH]* + H*", "values": "as above"}, {"step": "cyclo[CCHCH2CHCHCHCH2CH]* → cyclo[CCCH2CHCHCHCH2CH]* + H*", "values": "as above"}, {"step": "cyclo[CCCH2CHCHCHCH2CH]* → cyclo[CCCH2CHCHCCH2CH]* + H*", "values": "as above"}, {"step": "cyclo[CCCH2CHCHCCH2CH]* → cyclo[CCCH2CHCHCCHCH]* + H*", "values": "as above"}, {"step": "cyclo[CCCH2CHCHCCHCH]* → cyclo[CCCHCHCCHCHCH]* + H*", "values": "as above"}, {"step": "cyclo[CCCHCHCCHCHCH]* → CCHCHCHCCHCHC*", "values": "as above"}, {"step": "cyclo[CCHCHCHCH]* → CHCHCHCHC*", "rev-vdW-DF2": [-0.57, 0.85, 4.3, 5.8, 6.9], "r²SCAN+rVV10": [-0.67, 0.87, 4.1, 5.6, 6.7], "optB88-vdW": [-0.51, 0.9, 3.8, 5.4, 6.5], "RPBE": [-0.5, 0.89, 3.9, 5.4, 6.6], "bonds_at_the_saddle": "C–C 1.98 Å", "log10_prefactor": 13.3}, {"step": "CHCHCHCHC* → CCHCHCHC* + H*", "rev-vdW-DF2": [-0.23, 0.39, 10.6, 11.1, 11.6], "r²SCAN+rVV10": [-0.3, 0.35, 11.0, 11.5, 11.9], "optB88-vdW": [-0.21, 0.42, 10.2, 10.8, 11.3], "RPBE": [-0.27, 0.37, 10.8, 11.3, 11.7], "bonds_at_the_saddle": "C–H 1.50 Å", "log10_prefactor": 14.5}, {"step": "CCHCHCHC* → CHCHCHC* + C*", "times": "3/4", "rev-vdW-DF2": [0.58, 1.68, -4.7, -1.6, 0.5], "r²SCAN+rVV10": [0.44, 1.68, -4.7, -1.7, 0.5], "optB88-vdW": [0.71, 1.69, -4.8, -1.8, 0.4], "RPBE": [0.76, 1.72, -5.2, -2.0, 0.2], "bonds_at_the_saddle": "C–C 2.31 Å", "log10_prefactor": 13.1}, {"step": "Rh* → Rh(s)", "values": "as above"}, {"step": "CCHCHCHCCHCHC* → CHCHCHC* + CCHCHC*", "times": "5/4", "values": "as above"}, {"step": "CHCHCHC* → CCHCHC* + H*", "times": "2", "values": "as above"}, {"step": "C* + H* → CH*", "times": "1/2", "rev-vdW-DF2": [-0.28, 0.74, 5.5, 6.9, 7.8], "r²SCAN+rVV10": [-0.17, 0.82, 4.7, 6.2, 7.3], "optB88-vdW": [-0.35, 0.74, 5.5, 6.9, 7.9], "RPBE": [-0.37, 0.73, 5.6, 7.0, 8.0], "bonds_at_the_saddle": "C–H 1.61 Å", "log10_prefactor": 13.4}, {"step": "CH* + C* → CHC*", "times": "1/4", "rev-vdW-DF2": [0.45, 1.33, -1.1, 1.3, 3.1], "r²SCAN+rVV10": [0.57, 1.42, -2.1, 0.5, 2.4], "optB88-vdW": [0.45, 1.31, -1.0, 1.5, 3.2], "RPBE": [0.42, 1.3, -0.8, 1.6, 3.3], "bonds_at_the_saddle": "C–C 2.29 Å", "log10_prefactor": 13.0}, {"step": "CHC* + CH* → CHCHC*", "times": "1/4", "rev-vdW-DF2": [0.07, 1.21, 0.1, 2.3, 3.9], "r²SCAN+rVV10": [0.16, 1.35, -1.4, 1.2, 2.9], "optB88-vdW": [0.0, 1.17, 0.5, 2.7, 4.2], "RPBE": [0.01, 1.19, 0.3, 2.5, 4.1], "bonds_at_the_saddle": "C–C 2.00 Å", "log10_prefactor": 13.0}, {"step": "CCHCHCHC* + CHCHC* → CCHCHCHCCHCHC*", "times": "1/4", "rev-vdW-DF2": [-0.22, 1.1, 1.2, 3.2, 4.7], "r²SCAN+rVV10": [-0.16, 1.21, -0.1, 2.2, 3.8], "optB88-vdW": [-0.2, 1.08, 1.4, 3.4, 4.8], "RPBE": [-0.06, 1.16, 0.5, 2.7, 4.2], "bonds_at_the_saddle": "C–C 2.01 Å", "log10_prefactor": 12.9}, {"step": "2 H* → H2*, with no saddle by assumption", "times": "21/4", "note": "Many starts of H2* fell apart as they relaxed on the learned potential PET-MAD, so the simulation lets it split and rejoin with no saddle, beside any path that has one. DFT didn't test that.", "reaction_energy_eV": {"rev-vdW-DF2": 0.57, "r²SCAN+rVV10": 0.62, "optB88-vdW": 0.53, "RPBE": 0.53}}, {"step": "H2* → H2(g)", "times": "21/4", "rev-vdW-DF2": [9.4, 10.2, 10.7], "r²SCAN+rVV10": [0.65, 0.65, 7.4, 8.6, 9.3], "optB88-vdW": [0.39, 0.39, 10.3, 10.9, 11.3], "RPBE": [0.22, 0.22, 12.0, 12.3, 12.6], "log10_prefactor": 14.3}]}, "by_thermodynamics": {"about": "Each reactant's most favourable overall reaction by itself or with the film, whatever its rate, among the calculated solids and this network's gases, by rev-vdW-DF2's free energy at 300 °C.", "Rh(cod)Cp": {"reaction": "Rh(cod)Cp(g) → Rh(s) + 35/4 C(s) + 17/4 CH4(g)", "electronic energy, and free energy at 200, 300 and 400 °C with each gas at 1 bar, in eV": {"rev-vdW-DF2": [-5.31, -7.59, -8.02, -8.43], "r²SCAN+rVV10": [-5.47, -7.75, -8.17, -8.58], "optB88-vdW": [-5.5, -7.78, -8.2, -8.61], "RPBE": [-4.63, -6.91, -7.34, -7.74]}, "agreement": "The functionals agree on the sign at 300 °C, where they differ by up to 0.86 eV, or 11% of its mean size."}, "O2": {"reaction": "Rh(s) + O2(g) → RhO2(s)", "electronic energy, and free energy at 200, 300 and 400 °C with each gas at 1 bar, in eV": {"rev-vdW-DF2": [-2.83, -1.84, -1.65, -1.45], "r²SCAN+rVV10": [-3.03, -2.04, -1.85, -1.66], "optB88-vdW": [-3.05, -2.07, -1.87, -1.68], "RPBE": [-1.83, -0.85, -0.65, -0.46]}, "agreement": "The functionals agree on the sign at 300 °C, where they differ by up to 1.22 eV, or 81% of its mean size."}, "NH3": {"reaction": "NH3(g) → 3/2 H2(g) + 1/2 N2(g)", "electronic energy, and free energy at 200, 300 and 400 °C with each gas at 1 bar, in eV": {"rev-vdW-DF2": [0.84, -0.01, -0.12, -0.24], "r²SCAN+rVV10": [0.99, 0.14, 0.03, -0.09], "optB88-vdW": [0.77, -0.08, -0.19, -0.31], "RPBE": [0.8, -0.05, -0.16, -0.28]}, "agreement": "The functionals disagree on the sign at 300 °C, where they differ by up to 0.22 eV, or 176% of its mean size."}}, "decomposition_in_the_gas": {"method": "Single points in Gaussian bases in our DFT code, on PBE0-D3(BJ) structures, for the single steps that a search with the learned potential OrbMol-v2 found likeliest. Saddles have transition-state theory's rates, and bonds that break without one a ceiling, from rejoining at every collision. The rates are for 10 Pa of the vapour in 100 Pa of N2, and are forward ones alone, so less is lost where the products rejoin. Surfaces, chains and routes of several steps aren't counted, and can be far faster. Against 5 measured rates of silanes' and aluminium alkyls' eliminations at high pressure, the rates were off by a mean factor of 18.1 in ωB97M-V, 19.8 in PBE0-D3(BJ) and 86.0 in r²SCAN-D4. As free-energy barriers, in ωB97M-V, 8 differences between them of over 0.2 eV (0.68 on average) were 29% off, and 100% had the right sign. So ωB97M-V missed our pass mark (tenfold, with differences under 50% off and 85% right in sign). No transition metal's rate was checked, nor the slowing at low pressure. These rates aren't in the simulation.", "Rh(cod)Cp": {"fastest_at_400_°C": "Rh(cod)Cp → RhCp + cod", "doubts": ["A cyclic diene can pass its hydrogens to the metal and on to another ligand, or lose them as H2, in several steps, which the total lacks.", "Some of these results are doubtful; see the notes after them."], "log10 of a ceiling on the calculated channels' forward rate per second at 200, 300 and 400 °C": {"ωB97M-V": [-16.3, -9.9, -5.5], "PBE0-D3(BJ)": [-18.6, -11.9, -7.1], "r²SCAN-D4": [-21.1, -14.0, -8.9], "ωB97M(2)": [-23.5, -15.9, -10.6], "CCSD(T)": [-22.4, -15.0, -9.7]}, "notes_on_the_results": {"doubts": ["The fastest channel, Rh(cod)Cp → RhCp + cod, needs a change of spin, so its real rate may be lower by many powers of ten.", "ωB97M-V's energy of Rh(cod)Cp → RhCp + cod is 55 kJ/mol below CCSD(T)'s 396 (both electronic), so the main value is unsure."]}}, "O2": {"fastest_at_400_°C": "O2 → 2 O", "log10 of a ceiling on the calculated channels' forward rate per second at 200, 300 and 400 °C": {"ωB97M-V": [-48.3, -38.7, -32.0], "PBE0-D3(BJ)": [-49.1, -39.4, -32.5], "r²SCAN-D4": [-51.4, -41.2, -34.1], "ωB97M(2)": [-47.9, -38.4, -31.7], "CCSD(T)": [-45.8, -36.6, -30.2]}}, "NH3": {"fastest_at_400_°C": "NH3 → NH2 + H", "log10 of a ceiling on the calculated channels' forward rate per second at 200, 300 and 400 °C": {"ωB97M-V": [-38.2, -29.6, -23.6], "PBE0-D3(BJ)": [-36.8, -28.6, -22.7], "r²SCAN-D4": [-36.3, -28.1, -22.3], "ωB97M(2)": [-38.4, -29.8, -23.8], "CCSD(T)": [-37.9, -29.4, -23.5]}}}}, "simulated_growth": {"about": "Simulated every 25 °C. Growth is the metal's atoms a nm² in the last cycle, and counts from 0.15. It's unlimited, as in chemical vapour deposition, if it's over 30 or if a dose of the precursor by itself still deposits over a quarter as much after 200 to 1,900 s of it, on the shared steps, which lack any traps or routes that this cycle's add. That deposit may then still be changing, by tenfold or more. What one reactant deposits otherwise is named at about that share, and etching is a net loss of the metal. Such rates assume an endless supply of gas. Self-limited growth needn't be saturated, since the cycle may clear the residues that stop a reactant by itself. A window is where growth is self-limited, the metal's share of the deposit is within 9 at.% of the film's, the precursor doesn't go on depositing with its residues, and no foreign solid is named. One is named only if it's favoured at the end of every dose (in unlimited growth, of the precursor's), among the elements and the incomplete set of compounds, nearly all binary, that were calculated. The face also has to hold over one atom a nm² of each of its foreign elements, even if only in whole ligands, so a solid may be favoured within a window too. Of several, the one that gains most for each of its atoms is named, though another may be more stable. Where the cycles swing, and no solid passes that test in all of them, one that passes it in over half of them is named. Wherever growth passed those tests as self-limited, up to five cycles were also run with the precursor's dose 100 times as long, and likewise with that of any co-reactant with Al or Zn. The precursor's part of a deposit is its metal, and that co-reactant's is all the rest. Unless that part was then under 4.5 atoms a nm², or under 7.5 times the usual growth, whole runs followed with the dose 10 and 100 times as long, and one that swings gives its mean. A rise from one length to the next is steep if each usual dose's length adds over 0.15 atoms a nm², and over a quarter of the usual growth. Growth doesn't count as self-limited where that part passes 45 atoms a nm² (80 for the precursor on a metal, with a co-reactant of Si or B, or with one of Al or Zn where the precursor alone deposits under 0.15) with or after a steep rise, even if it then levels off. Where the hundredfold dose gave under 45, but over 13.5 and over 22.5 times the usual growth, a dose 1,000 times as long was run too, which counts only if its own rise is steep. All those runs start from the clean face, which a longer dose can poison sooner, so a rise can be missed. The amounts are given up to 400 °C, and not for the further runs. All four functionals put every checked deposition from a halide, a carbonyl or RuO4 too far uphill, by about half of its enthalpy's mean size, so a lack of growth, or etching, may be false even where they agree.", "doubt": "The precursor's carbon has no sink in the model's main runs, so any that stays shuts the face, and limits the growth by assumption. A lack of deposition by the precursor alone, or a window's upper end, is therefore no sign that it's stable. In the other limit, if its carbon can also become graphite with no barrier, which may be too easy, the precursor alone first goes on depositing at 375 °C in rev-vdW-DF2. Only bare C atoms and chains become graphite, so any other fragments can jam the face, and delay that by over 100 K. RhO2 leaves as fast as its vapour pressure in the model allows at 350 to 400 °C in RPBE. That rate is an upper bound, and the pressure can be several powers of ten off, so any etching, onset or end of growth there is unsure. Up to 400 °C the film is etched as RhO2 in only some functionals (375 to 400 °C in RPBE), so that may be their error. At 375 °C that gas's vapour pressure is about 1e-17 Pa in rev-vdW-DF2, 1e-23 Pa in r²SCAN+rVV10, 1e-18 Pa in optB88-vdW and 1e-5 Pa in RPBE.", "rev-vdW-DF2": {"outcomes": {"50 to 100 °C": "no growth of Rh, with solid C favoured", "125 to 175 °C": "no growth of Rh, with solid RhO2 favoured", "200 to 650 °C": "self-limited growth"}, "°C": [100, 150, 200, 250, 300, 350, 400], "Rh in a cycle": [0, 0, 1.5, 1.7, 1.6, 1.6, 1.4], "Rh from the precursor alone, with no sink for its carbon": [0, 0, 0, 0, 0, 0, 0], "Rh from the precursor alone, if its residues can form solids, and its carbon graphite, with no barrier": [0, 0, 0, 0, 0, 0, 1.6], "C left in broken ligands by its first dose": [8.2, 8.2, 9.7, 18, 18, 18, 17], "at_175_°C_where_the_cycles_give_no_growth": {"left_on_each_nm2": {"O*": 14, "RhO(cod)*": 2.4, "CCHC*": 0.22}}}, "r²SCAN+rVV10": {"outcomes": {"50 to 75 °C": "no growth of Rh, with solid Rh2O3 favoured", "100 to 175 °C": "no growth of Rh, with solid C favoured", "200 °C": "self-limited growth, with solid C favoured", "225 to 650 °C": "self-limited growth"}, "°C": [100, 150, 200, 250, 300, 350, 400], "Rh in a cycle": [0, 0, 0.98, 1.7, 1.7, 1.7, 1.6], "Rh from the precursor alone, with no sink for its carbon": [0, 0, 0, 0, 0, 0, 0], "Rh from the precursor alone, if its residues can form solids, and its carbon graphite, with no barrier": [0, 0, 0, 0, 0, 0, 0.73], "C left in broken ligands by its first dose": [8.3, 8.7, 10, 18, 18, 18, 18], "at_175_°C_where_the_cycles_give_no_growth": {"left_on_each_nm2": {"O*": 14, "RhO(cod)*": 2.0, "CCHC*": 1.1}, "most_limiting_step": "None was found within a few cycles, but making CCHC* → CHC* + C* ten times faster both ways helps later. Over the last 20 of 200 more cycles the mean growth is 5.4e-08 with that haste, and 4.8e-09 without. No other step was followed so long."}}, "optB88-vdW": {"outcomes": {"50 to 100 °C": "no growth of Rh, with solid C favoured", "125 to 200 °C": "no growth of Rh, with solid RhO2 favoured", "225 to 650 °C": "self-limited growth"}, "°C": [100, 150, 200, 250, 300, 350, 400], "Rh in a cycle": [0, 0, 0, 1.8, 1.8, 1.7, 1.4], "Rh from the precursor alone, with no sink for its carbon": [0, 0, 0.023, 0, 0, 0, 0], "Rh from the precursor alone, if its residues can form solids, and its carbon graphite, with no barrier": [0, 0, 0.023, 0, 0, 0.0087, 0.7], "C left in broken ligands by its first dose": [8.4, 8.6, 9.2, 18, 18, 18, 18], "at_200_°C_where_the_cycles_give_no_growth": {"left_on_each_nm2": {"O*": 14, "RhO(cod)*": 2.4, "CCHC*": 0.088, "CN*": 0.07}, "most_limiting_step": "The face is still slowly filling with C, of which the doses remove less than they bring."}}, "RPBE": {"outcomes": {"50 to 300 °C": "no growth of Rh, with solid RhO2 favoured", "325 to 350 °C": "no growth of Rh", "375 to 650 °C": "etching"}, "°C": [100, 150, 200, 250, 300, 350, 400], "Rh in a cycle": [0, 0, 0, 0, 0, -0.074, -1.5], "Rh from the precursor alone, with no sink for its carbon": [0, 0, 0, 0, 0, 0, 0], "Rh from the precursor alone, if its residues can form solids, and its carbon graphite, with no barrier": [0, 0, 0, 0, 0, 0, 0], "C left in broken ligands by its first dose": [0, 0, 0, 0, 0, 0, 0], "at_350_°C_where_the_cycles_give_no_growth": {"left_on_each_nm2": {"O*": 8.0}}}, "rev-vdW-DF2, if every adsorbate crowds every other": {"50 to 75 °C": "no growth of Rh, with solid RhO2 favoured", "100 to 300 °C": "no growth of Rh, with solid C favoured", "325 to 350 °C": "self-limited growth, with solid C favoured", "375 to 650 °C": "self-limited growth"}}, "one_simulated_cycle": {"about": "Cycle 3 of rev-vdW-DF2's simulation at 300 °C, on each nm². Only the largest amounts are given.", "doses": [{"dose": "Rh(cod)Cp", "gases_given_off_less_taken_up": {"H2(g)": 5.1, "H2O(g)": 4.3, "CO2(g)": 2.1, "Rh(cod)Cp(g)": -1.6, "CO(g)": 0.83}, "left_after_its_purge": {"O*": 4.0, "CCHCHC*": 3.0, "CCHC*": 1.1, "CCHCHCHCCHCHC*": 0.38}}, {"dose": "O2", "gases_given_off_less_taken_up": {"O2(g)": -25, "CO2(g)": 18, "H2O(g)": 4.0, "H2(g)": 0.45}, "left_after_its_purge": {"O*": 14}}, {"dose": "NH3", "gases_given_off_less_taken_up": {"O2(g)": 0.11}, "left_after_its_purge": {"O*": 13}}]}, "simulated_window_up_to_400_°C": {"rev-vdW-DF2": "200 to 400 °C", "r²SCAN+rVV10": "225 to 400 °C", "optB88-vdW": "225 to 400 °C", "RPBE": "none", "agreement": "The functionals disagree on whether there is one.", "rev-vdW-DF2, if every adsorbate crowds every other": "375 to 400 °C", "rev-vdW-DF2, if the steps whose tops weren't found have no barrier": "200 to 400 °C", "what the precursor's own deposition leaves of each window if its carbon can also become graphite with no barrier": {"rev-vdW-DF2": "200 to 350 °C", "r²SCAN+rVV10": "225 to 375 °C", "optB88-vdW": "225 to 375 °C"}, "caveat": "Within rev-vdW-DF2's window, a long dose of the precursor by itself favours solid C. It might go on decomposing on that solid, which the model can't show, so a real window may end far lower.", "solids_within_a_cycle": "At 300 °C rev-vdW-DF2 favours solid C after Rh(cod)Cp, by 0.87 eV an atom; and RhO2 after O2, by 0.40 eV an atom; and RhO2 after NH3, by 0.39 eV an atom. The model keeps such atoms on top, for another dose to remove, so a real film may be less pure, or that solid.", "self-limited growth, without the window's other conditions": {"rev-vdW-DF2": "200 to 400 °C", "r²SCAN+rVV10": "200 to 400 °C", "optB88-vdW": "225 to 400 °C", "RPBE": "none"}}}